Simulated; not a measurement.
{"formula": "W3Te2Se2S2", "space_group": "P3m1", "property": "band gap", "method": {"name": "HSE06, without phonons or spin–orbit coupling, but for the values that name the coupling", "program": "dft", "known_error": "In our tests on 27 semiconductors to which it gave under 1 eV, HSE06 missed the measured gap by 0.2 eV on average."}, "notes": ["The change that spin–orbit coupling makes to the gap is from HSE06 made self-consistent with it.", "In our tests on 16 gaps under 4 eV, HSE06 with the coupling was 0.2 eV narrower than measured on average, and it can be 1 eV narrower in an ionic crystal."], "caution": "Some of these results are doubtful; see the notes after them.", "structure": {"cell": {"a": 3.323, "c": 20.616}, "sites": [["W", "1a", 0, 0, 0], ["W", "1a", 0, 0, 0.3669], ["W", "1b", "1/3", "2/3", 0.6743], ["Te", "1b", "1/3", "2/3", 0.0916], ["Te", "1b", "1/3", "2/3", 0.9083], ["Se", "1b", "1/3", "2/3", 0.2865], ["Se", "1b", "1/3", "2/3", 0.4472], ["S", "1a", 0, 0, 0.6009], ["S", "1a", 0, 0, 0.7478]], "relaxed_in": "r²SCAN+rVV10", "starting_structure": "a calculated one from the Alexandria database"}, "values": {"band_gap_eV": 0.18, "gap_type": "indirect", "valence_top_at": "L", "conduction_bottom_at": "K", "least_direct_gap_eV": 0.29, "least_direct_gap_at": "H", "band_gap_with_spin_orbit_eV": 0.0}, "ground_state": {"method": "r²SCAN+rVV10", "program": "dft", "energy_above_hull_meV_per_atom": 81, "band_gap_eV": 0.06, "band_gap_with_spin_orbit_eV": 0.0, "magnetic_order": "none"}, "notes_on_the_results": {"notes": ["With the coupling, any gap is under 0.05 eV.", "The remaining notes are on the crystal's structure and ground state.", "Spin–orbit coupling takes the ground state's density of states at the Fermi level from 0.00 to 0.04 per eV per atom."]}, "run_times": {"this_property": ["HSE06 single point with band energies, 2 runs (9 atoms, 144 k-points, bands at 3 k-points): 63 to 76 s each on 16 vCPUs (AMD EPYC).", "HSE06 single point (9 atoms, 144 k-points): 37 s on 16 vCPUs (AMD EPYC).", "HSE06+SOC single point with band energies (9 atoms, 144 k-points, bands at 2 k-points): 6.8 min on 32 vCPUs (AMD EPYC).", "Together these used 4.4 vCPU-hours."]}}